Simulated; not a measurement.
{"subject": "Diffusion of one Cr adatom on Ru(0001), with a full layer of H in fcc hollows", "series": ["Adatoms on Ru(0001), with a full layer of H in fcc hollows, in which the adatom changes"], "substrate": "The cell has Ru₆₄H₁₆ and one adatom, in 10.79 × 10.79 Å at 120°, and is 22.9 Å high. The slab was cut from the bulk crystal, with 4 atomic layers. The lowest 2 are held at the bulk's places. Its lattice constants are r²SCAN+rVV10's. The clean slab was relaxed in each semilocal method, also from one random shake, which found nothing lower by over 0.02 eV.", "method": {"r²SCAN+rVV10": "Plane-wave PAW in the DFT code, with a cutoff of 510 eV (the middle of a smooth one), 3 × 3 k-points centred on Γ, Gaussian smearing of 0.15 eV extrapolated to zero, and a dipole correction. Spin is collinear, with a free moment. Each site and saddle is converged to 0.03 eV/Å on DFT's own forces, and each saddle's DFT curvature along its path is negative or nearly zero, unless a doubt says otherwise. Forces had an SCF tolerance of 1e-6 eV an atom, which is looser than the default. Each energy had the default, and the program's search for lower electronic states.", "rev-vdW-DF2": "Converged in the same way in the same cell, with a cutoff of 510 eV. Its points began at r²SCAN+rVV10's, and it had no search of its own for other sites or paths.", "RPBE": "Converged in the same way in the same cell, with a cutoff of 510 eV. Its points began at r²SCAN+rVV10's, and it had no search of its own for other sites or paths.", "search": "The learned potential PET-OMat-S v1.0.0, corrected to this case's 12 r²SCAN+rVV10 points, proposed the structures. From 6 unlike places it found 1 site and traced 2 paths between sites. Exchange with the surface's atoms isn't covered. Every energy here is DFT's, but which sites a saddle joins, and the stability of each point in other directions, rest on that corrected potential. Two uncorrected potentials also relaxed starts on and between the surface's caps. DFT tried 1 proposal of theirs, which gave no site under the lowest until then.", "left_out": "The energies have no zero-point or thermal part, and no spin–orbit coupling. The cell is neutral, and the surface has no defects but those named."}, "known_errors": ["Against 87 measured barriers on flat faces, mostly of metals, r²SCAN+rVV10's median error is 26% (0.08 eV), more often too high than too low, which misses our mark of 20%. Between cases that share an adatom or a substrate and differ by over 0.1 eV, it has the right order in 169 of 186 pairs, with a mean error of 47% of the mean difference. The measurements have errors too, and those of different laboratories sometimes differ severalfold. Only 9 of them aren't on metals (Ge(001), Si(001), TiO2(110), graphene), and there the median error is 31% (0.09 eV), or 26% in PBEsol.", "Against 26 measured adsorption energies of metal atoms, nearly all on metals, r²SCAN+rVV10's median error is 26% (0.53 eV; always guessing the measured median gives 15%), and it binds too strongly in 21. That misses our mark of 10%.", "A harder search from other starts, begun on another potential, was made for 19 random cases of this sort (4 slower ones, on the less symmetric faces above all, had not ended, and may do worse). It changed 1 of 18 barriers by over 0.03 eV (+0.12 eV), and 3 more had a value in only one of the searches. Rearranged structures are only met by chance, and it met one over 0.1 eV below the usual search's lowest in 4 of those cases. In one its lowest site was 0.1 eV (3%) lower.", "Thicker or wider slabs of this sort weren't tried with an adatom."], "meanings": "An adsorption energy is from the clean slab and the free atom, and is negative where the atom binds. A barrier for hopping is the highest saddle on the lowest route that was found from the adatom's lowest site to a copy of it, less that site's energy. A structure counts as rearranged, and not as a site, if an atom of the slab has left its place, or if the adatom lies over 2 Å below where it would touch the slab from above (by covalent radii). Hydrogen isn't counted in that height, and at a site the hydrogens may have turned, and one may have left its atom, by up to 4.2 Å.", "energies_eV": {"barrier for hopping, in the easiest direction": {"r²SCAN+rVV10": 0.29, "rev-vdW-DF2": 0.259, "RPBE": 0.24}, "adsorption energy": {"r²SCAN+rVV10": -2.393, "rev-vdW-DF2": -2.45, "RPBE": -1.888}}, "agreement_between_methods": ["The barrier for hopping spans 0.050 eV among these 3 methods, or 19% of their mean size.", "The adsorption energy spans 0.562 eV among these 3 methods, or 25% of their mean size.", "They agree on the sign of each energy that more than one of them gives."], "rates_per_second": {"about": "At 25, 100, 250 and 400 °C, for crossing one copy of that saddle from the site that its barrier counts from, by transition-state theory with no tunnelling or recrossing. Every method takes r²SCAN+rVV10's prefactors, which treat the adatom alone, on a held slab, as a quantum harmonic oscillator. The prefactors haven't been checked against measurements, and an error of 0.1 eV in a barrier changes a rate 49-fold at 25 °C and 5.6-fold at 400 °C.", "hopping, in the easiest direction": {"prefactor": "2.9e12, 2.9e12, 2.9e12, 2.9e12 (from vibrations of 3.6, 3.6 and 5.4 THz at the site, and 4.4 and 5.6 THz across the saddle)", "r²SCAN+rVV10": "3.7e7, 3.6e8, 4.7e9, 2.0e10", "rev-vdW-DF2": "1.2e8, 9.3e8, 9.4e9, 3.4e10", "RPBE": "2.6e8, 1.7e9, 1.4e10, 4.7e10", "fastest_over_slowest": "7, 4.7, 3, 2.4"}}, "routes_in_r²SCAN+rVV10": {"barrier for hopping, in the easiest direction": "Routes of this height span the whole plane. On the corrected potential one of them has 1 move, of 2.7 Å, and advances by (1.4, -2.3) Å."}, "sites_and_saddles_in_r²SCAN+rVV10": {"lowest site": {"nearest_neighbours_A": "3 H at 1.98, 3 Ru at 2.68", "height_over_the_clean_slab's_outermost_atom_A": 1.15, "most_displaced_atom_of_the_slab": "H, by 0.08 Å", "adatom's_Bader_charge_e": 0.82, "adatom's_Hirshfeld_moment_muB": 4.2, "cell's_moment_muB": 2.07, "change_in_the_work_function_eV": -1.03, "atoms_around_the_adatom_A": "Cr 0.00 0.00 0.00; H -1.41 0.81 -1.12; H 0.00 -1.63 -1.12; H 1.41 0.81 -1.12; Ru -1.37 -0.79 -2.16; Ru 0.00 1.58 -2.16; Ru 1.37 -0.79 -2.16; H -2.68 -1.55 -1.13; H 0.00 3.10 -1.13; H 2.68 -1.55 -1.13; Ru -2.72 1.57 -2.19; Ru 0.00 -3.14 -2.19; Ru 2.72 1.57 -2.19"}, "saddle of the hop": {"energy_over_the_lowest_site_eV": 0.29, "nearest_neighbours_A": "1 H at 1.84, 2 H at 2.37, 1 Ru at 2.43, 2 Ru at 2.89", "height_over_the_clean_slab's_outermost_atom_A": 1.14, "most_displaced_atom_of_the_slab": "H, by 0.97 Å, with its neighbours 2 Ru at 1.82, 1 Cr at 1.84 Å", "adatom's_Bader_charge_e": 0.82, "adatom's_Hirshfeld_moment_muB": 4.22, "cell's_moment_muB": 2.55, "change_in_the_work_function_eV": -1.01, "adatom's_rough_share_of_the_motion_along_the_path": 0.97, "atoms_around_the_adatom_A": "Cr 0.00 0.00 0.00; H -1.40 -0.81 -0.88; H 2.06 -0.31 -1.13; H 0.76 1.94 -1.13; Ru 0.77 0.45 -2.26; Ru -0.59 -1.89 -2.11; Ru -1.93 0.43 -2.11; H 0.73 -2.67 -1.10; H -1.95 1.97 -1.10; H -1.91 -2.75 -1.15; H -3.34 -0.28 -1.15; Ru 2.10 -1.90 -2.15; Ru -0.59 2.77 -2.15; Ru 3.47 0.44 -2.18; Ru 2.12 2.78 -2.18; H 3.46 2.00 -1.13"}}, "clean_surface": {"work_function_eV": {"r²SCAN+rVV10": 5.06, "rev-vdW-DF2": 5.17, "RPBE": 4.83}, "top_layer's_d_band_centre_from_the_Fermi_level_eV": {"r²SCAN+rVV10": {"Ru": -1.83}}}, "free_atom": {"moment_muB": {"r²SCAN+rVV10": 6.0, "rev-vdW-DF2": 6.0, "RPBE": 6.0}}, "run_times": ["r²SCAN+rVV10 relaxation of a clean slab (80 atoms): 441 s on 16 vCPUs (AMD EPYC).", "search for sites and paths on the learned potential PET-OMat-S v1.0.0 (81 atoms): 158 s on 8 vCPUs (AMD EPYC).", "r²SCAN+rVV10 single points that steer the search in the DFT code, 5 runs (81 atoms): 13 to 28 s each on one H100.", "search for sites and paths on the learned potential PET-OMat-S v1.0.0, corrected to the DFT points so far, 3 runs (81 atoms): 53 to 201 s each on 8 vCPUs (AMD EPYC, Intel Xeon).", "r²SCAN+rVV10 points that settle a minimum, and its search for lower states, in the DFT code (81 atoms): 48 s on one H100.", "r²SCAN+rVV10 points that settle a saddle, and its search for lower states, in the DFT code (81 atoms): 56 s on one H100.", "search for sites between the caps, on the learned potential PET-OMat-S v1.0.0 (81 atoms): 24 s on 16 vCPUs (AMD EPYC).", "search for sites between the caps, on the learned potential PET-MAD-S v1.6.0 (81 atoms): 81 s on 16 vCPUs (AMD EPYC).", "r²SCAN+rVV10 single point of a clean slab, with the search for lower states, in the DFT code (80 atoms): 426 s on 16 vCPUs (AMD EPYC).", "r²SCAN+rVV10 states of a free atom in the DFT code (1 atoms): 31 s on 8 vCPUs (AMD EPYC).", "r²SCAN+rVV10 single points for the adatom's vibrations in the DFT code, 2 runs (81 atoms): 43 to 47 s each on one H100.", "rev-vdW-DF2 relaxation of a clean slab, 2 runs (80 atoms): 35 to 281 s each on 16 vCPUs (AMD EPYC).", "rev-vdW-DF2 single point of a clean slab, with the search for lower states, in the DFT code (80 atoms): 289 s on 16 vCPUs (AMD EPYC).", "rev-vdW-DF2 states of a free atom in the DFT code (1 atoms): 26 s on 8 vCPUs (AMD EPYC).", "rev-vdW-DF2 points that settle a minimum, and its search for lower states, in the DFT code (81 atoms): 33 s on one H100.", "rev-vdW-DF2 points that settle a saddle, and its search for lower states, in the DFT code (81 atoms): 49 s on one H100.", "RPBE relaxation of a clean slab, 2 runs (80 atoms): 30 to 266 s each on 16 vCPUs (AMD EPYC).", "RPBE single point of a clean slab, with the search for lower states, in the DFT code (80 atoms): 233 s on 16 vCPUs (AMD EPYC).", "RPBE states of a free atom in the DFT code (1 atoms): 25 s on 8 vCPUs (AMD EPYC 9755).", "RPBE points that settle a minimum, and its search for lower states, in the DFT code (81 atoms): 29 s on one H100.", "RPBE points that settle a saddle, and its search for lower states, in the DFT code (81 atoms): 35 s on one H100."]}